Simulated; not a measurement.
{"formula": "Mg3InSn4", "space_group": "P4/mmm", "property": "relaxed structure and formation energy", "method": {"name": "r²SCAN", "program": "dft", "known_error": "On alloys and other crystals with few anions or none in our tests, it missed measured formation enthalpies by 0.05 eV per atom and volumes by 1.5% on average. Its competing phases and elements may have used any of our builds. Put on one zero, their energies agreed within 0.13 meV per atom in nine of ten, but about one magnetic run in fifty ended in another state."}, "notes": ["A learned potential took the relaxation's first steps, and DFT finished it. No distortion of lower symmetry was looked for, except any that an order of spins or orbitals brings, so the crystal may be unstable against one.", "The values with spin–orbit coupling rest on a further run, with no atom moved. All the others leave it out.", "The hull is built from a list of measured and predicted phases of these elements, in the same method. Most of those were relaxed by a learned potential and then loosely by DFT, which in a few left the potential's cell as it was.", "The states at the Fermi level are averaged over about 0.1 eV.", "A label such as Mg1 counts that element's sites, in the structure's order.", "The formation energy is relative to hcp Mg, tetragonal In and grey Sn.", "Our list of phases has no other structure of this formula, so none was compared.", "r²SCAN puts grey tin, the reference for Sn, about 0.1 eV per atom too far below white tin, the metal (against the real difference in Mehl et al., arXiv:2010.07168). So a metal's formation energy can be about 0.1 eV too high for each Sn atom, as our fit to measured intermetallics also finds, with a wide scatter. That changes its energy above the hull only where elemental Sn is a competing phase."], "structure": {"cell": {"a": 4.721, "c": 8.755}, "sites": [["Mg", "1a", 0, 0, 0], ["Mg", "1b", 0, 0, 0.5], ["Mg", "1c", 0.5, 0.5, 0], ["In", "1d", 0.5, 0.5, 0.5], ["Sn", "4i", 0, 0.5, 0.2394]], "relaxed_in": "r²SCAN", "before_relaxation": {"source": "a calculated one from the Alexandria database", "space_group": "P4/mmm", "cell": {"a": 4.699, "c": 9.019}, "sites": [["Mg", "1a", 0, 0, 0], ["Mg", "1b", 0, 0, 0.5], ["Mg", "1c", 0.5, 0.5, 0], ["In", "1d", 0.5, 0.5, 0.5], ["Sn", "4i", 0, 0.5, 0.2387]]}}, "values": {"formation_energy_eV_per_atom": -0.02, "energy_above_hull_meV_per_atom": 127, "cohesive_energy_eV_per_atom": 2.59, "band_gap_eV": 0.0, "states_at_fermi_level_per_eV_per_atom": 0.45, "unenhanced_sommerfeld_coefficient_mJ_per_K2_per_mol_of_atoms": 1.06, "density_g_per_cm3": 5.64, "volume_Å3_per_atom": 24.4, "magnetic_order": "none", "formation_energy_with_spin_orbit_eV_per_atom": -0.018, "band_gap_with_spin_orbit_eV": 0.0, "states_at_fermi_level_with_spin_orbit_per_eV_per_atom": 0.45, "dimensions_of_bonding": 3, "is_polar": false, "nearest_neighbours_Å": {"Mg–Sn": 3.16, "In–Sn": 3.28}, "neighbours": {"Mg1": "8 Sn at 3.16 Å and 4 Mg at 3.34 Å", "Mg2": "8 Sn at 3.28 Å and 4 In at 3.34 Å [cuboctahedron]", "Mg3": "8 Sn at 3.16 Å and 4 Mg at 3.34 Å", "In": "8 Sn at 3.28 Å and 4 Mg at 3.34 Å", "Sn": "6 Mg (4 at 3.16 and 2 at 3.28 Å), 2 In at 3.28 Å and 4 Sn at 3.34 Å [cuboctahedron]"}, "lowest_mixture_of_other_formulas": [{"formula": "Mg2Sn", "space_group": "Fm-3m", "share_of_atoms": 0.562, "formation_energy_eV_per_atom": -0.26, "structure_is_from": "the Materials Project"}, {"formula": "Sn", "share_of_atoms": 0.312}, {"formula": "In", "share_of_atoms": 0.125}], "energy_above_that_mixture_meV_per_atom": 127}, "notes_on_the_results": {"notes": ["The relaxed crystal is itself among the listed phases, one from Alexandria.", "No moments survive from a start with parallel spins."]}, "run_times": {"relaxation_and_ground_state": ["The learned potential PET-MAD, first guess at the structure, which DFT may not use (8 atoms): 12 s on 4 vCPUs (AMD EPYC).", "r²SCAN single point, 3 runs (8 atoms): from 9 s (192 k-points, light settings) to 13 s (192 k-points, spin-polarised, light settings) on 4 vCPUs (AMD EPYC), summing to 35 s.", "r²SCAN relaxation (8 atoms, 192 k-points, 12 steps): 37 s on 4 vCPUs (AMD EPYC).", "r²SCAN relaxation (8 atoms, 486 k-points, 9 steps): 19 s on 16 vCPUs (AMD EPYC).", "r²SCAN single point with band energies (8 atoms, 216 k-points, bands at 121 k-points): 20 s on 4 vCPUs (AMD EPYC).", "r²SCAN single point with density of states (8 atoms, 108 k-points, 864-point k-mesh for the density of states): 14 s on 4 vCPUs (AMD EPYC).", "r²SCAN+SOC single point with density of states (8 atoms, 108 k-points, 864-point k-mesh for the density of states): 18 s on 16 vCPUs (AMD EPYC).", "Together these used 18 vCPU-minutes."]}}